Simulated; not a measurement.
{"subject": "A step of wet etching: the Ge–Si bond of Ge(SiH₃)(OH)₂–SiH₃, attacked in water by water, helped by HF, with 3 further water molecules", "context": "The cluster is a free molecule that stands for one site of SiGe, with no lattice to hold it. The etchant is met in dilute HF. Clusters and etchants are crossed systematically, so this needn't be a workable etch, and one step's rate isn't a film's etch rate.", "cluster_smiles": "[OH][Ge:1]([OH])([SiH3])[SiH3:2]", "etchant_smiles": "[OH2:3].F", "numbered_atoms": "1 is the centre, 2 leaves it, and 3 or an atom like it attacks. Protons on N, O, S and halogens are free to move, so the names are of the starting forms.", "total_charge": 0, "method": {"search": "A learned potential (OrbMol-v2), with a correction for the solvent that we fitted to DFT, searched at random for the complexes, intermediates and saddles, with protons passing directly or by way of the other molecules. It kept only paths on which the named etchant breaks the named bond, though a water may bind the centre too, and which leave the cluster's other bonds whole. So an attack by another of the molecules, on another bond or on a capping group may be faster. Most of that search ran on a quicker network that we taught to copy the potential, which then refined the lowest. All structures are closed shells, so no path by way of radicals, or of the solid's own electrons and holes, was searched.", "structures_and_vibrations": "B3LYP-D4 in PySCF, in a C-PCM continuum of water with SMD's radii (but at least 2 Å for metals), then converged the lowest candidates, followed each saddle downhill to both its ends by relaxations in short steps, and gave the vibrations, by differences of its forces. Its basis is def2-SVP on H to F, and def2-TZVP on heavier atoms without the main groups' f functions, with diffuse functions on N, chalcogens and halogens. Every structure, vibration and energy here is from DFT or beyond. ", "energies": "Final energies are single points by PySCF, in the def2-TZVPD basis with density fitting, in SMD's continuum of water at 25 °C, with SMD18's radii for Br and I and at least 2 Å for each metal. Elements past Kr have def2's scalar-relativistic core potentials, and there is no other relativity, no spin–orbit coupling and no counterpoise correction. The second continuum is C-PCM, with 1.2 times the van der Waals radii (1.32 Å for H, and at least 2.4 Å for metals) and no surface tensions. The values in a vacuum are on the same structures. There most ions with two or more negative charges don't bind their last electrons, which only the basis holds in. CCSD(T) is a composite estimate of its basis limit in a vacuum, with ωB97M-V's solvation energy added: Hartree–Fock in quadruple zeta, MP2's correlation extrapolated from triple and quadruple zeta (both by PySCF), and Psi4's DLPNO-CCSD(T) less its local MP2 in triple zeta, with its normal cut-offs, but for a tight one on pairs and looser ones on triples. The bases are jun-cc-pV(n+d)Z for H, B to F and Al to Cl, cc-pwCVnZ for the d block, and aug-cc-pwCVnZ less its highest diffuse shell for the heavier p block, with core potentials from Cu on. The d block's outer cores and the heavier p block's d shells are correlated, and other cores are frozen. On 14 small reactions of ours, the local approximation was 0.014 eV (0.6% of their mean size) from canonical CCSD(T) on average, and at most 0.04 eV (3%), and bound every complex a little too weakly.", "charges_and_bond_orders": "Charges, Wiberg's bond orders (both in intrinsic atomic orbitals) and frontier levels are ωB97M-V's in SMD. Atoms are numbered by their lines in that point's own structure, and angles are in degrees.", "free_energies": "A free energy adds to each method's energy the zero-point and thermal terms of a rigid rotor and harmonic oscillator, with Grimme's free-rotor entropy for soft modes, at 1 mol/L. Each state is the lowest arrangement that was found for it, with no symmetry number or entropy of conformers, so values are for one bond. Changes of conformer and of hydrogen bonds, the moves of protons away from an intermediate's centre or within the reactants' and products' complexes, and a metal's uptake of water are all taken to be fast.", "barriers_and_rates": "The barrier is the largest rise in free energy along the path, from the separate reactants, their complex, or any intermediate that is reached before that rise's top. B3LYP-D4, with estimated thermal terms, judges which minima off the path are so reached. But where such a minimum seemed deep enough to raise the barrier, and its way in lay within about 30 kJ/mol of that top, ωB97M-V at 25 °C settles it for all methods. Every method's barrier is along the path that is lowest by ωB97M-V, which needn't be its own lowest. Rates are Eyring's, with no tunnelling or recrossing. The continuum is that of pure water at 25 °C at every temperature, which is a rough stand-in for a hot or concentrated bath, and its own entropy is counted in the energy. Bringing molecules together costs a gas's entropy here, so a barrier from the separate reactants probably grows too fast with temperature, by roughly 15 kJ/mol in 100 K, and these rates give no reliable activation energy."}, "known_errors": "These calculations missed their check against measurements, in every method. On 31 measured rates of molecules in water, ωB97M-V's barriers are 13 kJ/mol (17%) off on average, which is over a hundredfold in rate. It orders 49 of 53 clearly different pairs of molecules' rates rightly, but its differences are about as far off as the measured ones are large. Against 19 etch rates of Si, Ge and their compounds, each taken as one site's barrier, it's 27 kJ/mol (30%) off, and orders only 16 of 21 clear pairs rightly, so it doesn't predict selectivities. Its 22 activation energies are 30 kJ/mol (51%) too low on average. No molecule tested an oxidation, fluoride's attack on Si, or any bond of Si or Ge but Si–O, and nothing tested HfO₂, ZrO₂, a low-k film or any III–V compound but AlN. For bonds of Ge, ωB97M-V rightly makes SiGe slower than Si in TMAH, but with a barrier 40 kJ/mol (46%) too high. That of Ge in H₂O₂ is 57 (83%) too high, which wrongly makes it slower than Si there, though it really etches far faster. Water's own path also runs in such a bath, so a barrier above water's doesn't mean that this etchant slows the step. In our own tests, three new searches in place of the one, with an earlier and less thorough way of following them up, moved 102 barriers by 4 kJ/mol (6%) on average, 13 of them by over 10, and by at most 26. Converging and vibrating the structures again in a triple-zeta basis on every atom moved 21 smaller cases' barriers by 1.2 kJ/mol (1.4%) on average, and by at most 4. The forces leave out the grid's response. Adding it, on a finer grid, moved 34 structures' free energies by 0.3 kJ/mol on average (0.4% of a typical barrier), and by at most 3.", "separate_reactants": {"about": "The zero of every level is the cluster alone at 1 mol/L, and the etchant together with its waters at 1 mol/L, each in the continuum.", "cluster": {"centre": "Ge2", "centre's_charge": 0.85, "centre's_neighbours": [{"atoms": "Ge2–Si5", "group": "SiH₃, which leaves", "length_ang": 2.409, "bond_order": 0.93, "charge": 0.41}, {"atoms": "Ge2–O1", "group": "OH", "length_ang": 1.83, "bond_order": 0.74, "charge": -0.89, "hydrogen_bonds_accepted": 0, "angle_from_the_leaving_atom": 109}, {"atoms": "Ge2–O3", "group": "OH", "length_ang": 1.83, "bond_order": 0.74, "charge": -0.89, "hydrogen_bonds_accepted": 0, "angle_from_the_leaving_atom": 110}, {"atoms": "Ge2–Si4", "group": "SiH₃", "length_ang": 2.398, "bond_order": 0.96, "charge": 0.44, "angle_from_the_leaving_atom": 123}], "highest_filled_eV": -9.511, "lowest_empty_eV": 0.824}, "etchant_with_its_waters": {"molecules": "HF + 4 H₂O", "highest_filled_eV": -11.544, "imaginary_modes_counted_as_real_per_cm": ["13i"]}}, "mechanism": "direct: no adduct of the new group was found to lie on the path", "lowest_path_found": [{"point": "the reactants' complex", "molecules": "GeSi₂H₈O₂ + HF + 4 H₂O", "free_energy_at_25_C_kJ_per_mol": {"ωB97M-V": 19.6, "PBE0-D3(BJ)": 14.8, "r²SCAN-D4": 11.7, "LC-ωPBE-D3(BJ)": 21.1, "ωB97M-V in C-PCM": 17.9}, "energy_without_thermal_terms_by_ωB97M-V_kJ_per_mol": -46.5, "centre": "Ge2", "centre's_charge": 0.82, "centre's_neighbours": [{"atoms": "Ge2–Si5", "group": "SiH₃, which leaves", "length_ang": 2.403, "bond_order": 0.95, "charge": 0.43}, {"atoms": "Ge2–O1", "group": "OH", "length_ang": 1.834, "bond_order": 0.73, "charge": -0.85, "hydrogen_bonds_accepted": 1, "angle_from_the_leaving_atom": 110}, {"atoms": "Ge2–O3", "group": "OH", "length_ang": 1.832, "bond_order": 0.74, "charge": -0.85, "hydrogen_bonds_accepted": 1, "angle_from_the_leaving_atom": 103}, {"atoms": "Ge2–Si4", "group": "SiH₃", "length_ang": 2.404, "bond_order": 0.95, "charge": 0.43, "angle_from_the_leaving_atom": 124}]}, {"point": "saddle 1", "what": "Between the two ends of its descents, Ge2–O8 forms, Ge2–Si5 breaks and H22 moves from O8 to Si5.", "unstable_mode_per_cm": "51i", "that_mode_mostly_changes": ["Ge2–Si5", "Si5–H22"], "free_energy_at_25_C_kJ_per_mol": {"ωB97M-V": 162.3, "PBE0-D3(BJ)": 154.5, "r²SCAN-D4": 150.7, "LC-ωPBE-D3(BJ)": 172.7, "ωB97M-V in C-PCM": 165.9}, "energy_without_thermal_terms_by_ωB97M-V_kJ_per_mol": 107.1, "centre": "Ge2", "centre's_charge": 1.29, "centre's_neighbours": [{"atoms": "Ge2–Si5", "group": "SiH₃, which leaves", "length_ang": 3.54, "bond_order": 0.1, "charge": -0.28}, {"atoms": "Ge2–O1", "group": "OH", "length_ang": 1.815, "bond_order": 0.72, "charge": -0.83, "hydrogen_bonds_accepted": 1, "angle_from_the_leaving_atom": 81}, {"atoms": "Ge2–O3", "group": "OH", "length_ang": 1.808, "bond_order": 0.74, "charge": -0.82, "hydrogen_bonds_accepted": 1, "angle_from_the_leaving_atom": 165}, {"atoms": "Ge2–Si4", "group": "SiH₃", "length_ang": 2.391, "bond_order": 0.91, "charge": 0.44, "angle_from_the_leaving_atom": 75}, {"atoms": "Ge2–O8", "group": "OH", "length_ang": 1.83, "bond_order": 0.67, "charge": -0.78, "hydrogen_bonds_accepted": 1, "angle_from_the_leaving_atom": 68}], "other_changing_bonds": [{"atoms": "Si5–H22", "length_ang": 2.39, "bond_order": 0.13}]}, {"point": "the products' complex", "molecules": "GeSiH₆O₃ + SiH₄ + HF + 3 H₂O", "free_energy_at_25_C_kJ_per_mol": {"ωB97M-V": -6.5, "PBE0-D3(BJ)": 6.0, "r²SCAN-D4": -7.0, "LC-ωPBE-D3(BJ)": -0.5, "ωB97M-V in C-PCM": -6.6}, "energy_without_thermal_terms_by_ωB97M-V_kJ_per_mol": -55.0, "centre": "Ge2", "centre's_charge": 1.33, "centre's_neighbours": [{"atoms": "Ge2–Si5", "group": "SiH₄, which leaves", "length_ang": 4.144, "bond_order": 0, "charge": 0.58}, {"atoms": "Ge2–O1", "group": "OH", "length_ang": 1.808, "bond_order": 0.72, "charge": -0.83, "hydrogen_bonds_accepted": 1}, {"atoms": "Ge2–O3", "group": "OH", "length_ang": 1.815, "bond_order": 0.72, "charge": -0.84, "hydrogen_bonds_accepted": 1}, {"atoms": "Ge2–Si4", "group": "SiH₃", "length_ang": 2.398, "bond_order": 0.92, "charge": 0.43}, {"atoms": "Ge2–O8", "group": "OH", "length_ang": 1.782, "bond_order": 0.81, "charge": -0.89, "hydrogen_bonds_accepted": 0}]}], "barrier": {"at_25_C_kJ_per_mol": {"ωB97M-V": 162.3, "PBE0-D3(BJ)": 154.5, "r²SCAN-D4": 150.7, "LC-ωPBE-D3(BJ)": 172.7, "ωB97M-V in C-PCM": 165.9}, "range_over_the_methods_kJ_per_mol": 22.0, "that_range_as_percent_of_ωB97M-V's_barrier": 14, "by_ωB97M-V_it_runs": "from the separate reactants to saddle 1", "its_parts_by_ωB97M-V_kJ_per_mol": {"energy_in_a_vacuum": 121.3, "the_continuum": -14.2, "zero_point_energy": 0.7, "thermal_enthalpy": -3.1, "minus_T_times_entropy": 57.6}, "the_same_rise_by_the_structures'_B3LYP-D4_kJ_per_mol": 170.2}, "rates": [{"celsius": 25, "barrier_by_ωB97M-V_kJ_per_mol": 162.3, "log10_of_the_rate_per_second_with_1_mol_per_L_of_etchant": {"ωB97M-V": -15.6, "PBE0-D3(BJ)": -14.3, "r²SCAN-D4": -13.6, "LC-ωPBE-D3(BJ)": -17.5, "ωB97M-V in C-PCM": -16.3}, "log10_of_the_dilute_rate_constant_from_the_separate_reactants_by_ωB97M-V_L_per_mol_s": -15.6}, {"celsius": 80, "barrier_by_ωB97M-V_kJ_per_mol": 173.4, "log10_of_the_rate_per_second_with_1_mol_per_L_of_etchant": {"ωB97M-V": -12.8, "PBE0-D3(BJ)": -11.6, "r²SCAN-D4": -11.1, "LC-ωPBE-D3(BJ)": -14.3, "ωB97M-V in C-PCM": -13.3}}], "another_path": {"mechanism": "direct: no adduct of the new group was found to lie on the path", "points": ["the reactants' complex", {"point": "saddle 2", "what": "Between the two ends of its descents, Ge2–O8 forms, Ge2–Si5 breaks and H23 moves from O8 to F7.", "unstable_mode_per_cm": "30i", "that_mode_mostly_changes": ["Ge2–Si5"], "free_energy_at_25_C_kJ_per_mol": {"ωB97M-V": 164.6, "PBE0-D3(BJ)": 158.9, "r²SCAN-D4": 155.0, "LC-ωPBE-D3(BJ)": 176.3, "ωB97M-V in C-PCM": 171.8}, "energy_without_thermal_terms_by_ωB97M-V_kJ_per_mol": 104.0, "centre": "Ge2", "centre's_charge": 1.29, "centre's_neighbours": [{"atoms": "Ge2–Si5", "group": "SiH₃, which leaves", "length_ang": 3.582, "bond_order": 0.1, "charge": -0.28}, {"atoms": "Ge2–O1", "group": "OH", "length_ang": 1.826, "bond_order": 0.69, "charge": -0.81, "hydrogen_bonds_accepted": 1, "angle_from_the_leaving_atom": 83}, {"atoms": "Ge2–O3", "group": "OH", "length_ang": 1.807, "bond_order": 0.75, "charge": -0.82, "hydrogen_bonds_accepted": 1, "angle_from_the_leaving_atom": 164}, {"atoms": "Ge2–Si4", "group": "SiH₃", "length_ang": 2.39, "bond_order": 0.92, "charge": 0.45, "angle_from_the_leaving_atom": 74}, {"atoms": "Ge2–O8", "group": "OH", "length_ang": 1.821, "bond_order": 0.69, "charge": -0.8, "hydrogen_bonds_accepted": 1, "angle_from_the_leaving_atom": 67}], "other_changing_bonds": [{"atoms": "F7–H23", "length_ang": 1.017, "bond_order": 0.55}, {"atoms": "O8–H23", "length_ang": 1.402, "bond_order": 0.26}]}, {"point": "intermediate 1", "what": "an intermediate with the bond broken and a new group on the centre", "molecules": "GeSiH₆O₃ + SiH₃⁻ + HF + H₃O⁺ + 2 H₂O", "free_energy_at_25_C_kJ_per_mol": {"ωB97M-V": 161.0, "PBE0-D3(BJ)": 153.4, "r²SCAN-D4": 147.3, "LC-ωPBE-D3(BJ)": 171.0, "ωB97M-V in C-PCM": 169.7}, "energy_without_thermal_terms_by_ωB97M-V_kJ_per_mol": 108.5, "centre": "Ge2", "centre's_charge": 1.32, "centre's_neighbours": [{"atoms": "Ge2–Si5", "group": "SiH₃, which leaves", "length_ang": 4.19, "bond_order": 0, "charge": -0.23}, {"atoms": "Ge2–O1", "group": "OH", "length_ang": 1.816, "bond_order": 0.72, "charge": -0.81, "hydrogen_bonds_accepted": 1, "angle_from_the_leaving_atom": 124}, {"atoms": "Ge2–O3", "group": "OH", "length_ang": 1.805, "bond_order": 0.75, "charge": -0.83, "hydrogen_bonds_accepted": 1, "angle_from_the_leaving_atom": 133}, {"atoms": "Ge2–Si4", "group": "SiH₃", "length_ang": 2.396, "bond_order": 0.91, "charge": 0.44, "angle_from_the_leaving_atom": 68}, {"atoms": "Ge2–O8", "group": "OH", "length_ang": 1.802, "bond_order": 0.73, "charge": -0.81, "hydrogen_bonds_accepted": 1, "angle_from_the_leaving_atom": 45}]}, {"point": "saddle 3", "what": "Between the two ends of its descents, H23 moves from O8 to F7, H24 moves from O9 to Si5 and H25 moves from F7 to O9.", "unstable_mode_per_cm": "352i", "that_mode_mostly_changes": ["O9–H25", "F7–H25", "Si5–H24"], "free_energy_at_25_C_kJ_per_mol": {"ωB97M-V": 164.3, "PBE0-D3(BJ)": 155.1, "r²SCAN-D4": 145.6, "LC-ωPBE-D3(BJ)": 172.1, "ωB97M-V in C-PCM": 176.4}, "energy_without_thermal_terms_by_ωB97M-V_kJ_per_mol": 109.3, "centre": "Ge2", "centre's_charge": 1.32, "centre's_neighbours": [{"atoms": "Ge2–Si5", "group": "SiH₃, which leaves", "length_ang": 4.117, "bond_order": 0, "charge": -0.18}, {"atoms": "Ge2–O1", "group": "OH", "length_ang": 1.83, "bond_order": 0.69, "charge": -0.81, "hydrogen_bonds_accepted": 1, "angle_from_the_leaving_atom": 60}, {"atoms": "Ge2–O3", "group": "OH", "length_ang": 1.802, "bond_order": 0.75, "charge": -0.84, "hydrogen_bonds_accepted": 1, "angle_from_the_leaving_atom": 97}, {"atoms": "Ge2–Si4", "group": "SiH₃", "length_ang": 2.403, "bond_order": 0.91, "charge": 0.42, "angle_from_the_leaving_atom": 67}, {"atoms": "Ge2–O10", "group": "OH", "length_ang": 1.793, "bond_order": 0.78, "charge": -0.87, "hydrogen_bonds_accepted": 0, "angle_from_the_leaving_atom": 160}], "other_changing_bonds": [{"atoms": "Si5–H24", "length_ang": 2.073, "bond_order": 0.33}, {"atoms": "F7–H23", "length_ang": 1.517, "bond_order": 0.16}, {"atoms": "F7–H25", "length_ang": 1.138, "bond_order": 0.41}, {"atoms": "O9–H24", "length_ang": 1.086, "bond_order": 0.56}, {"atoms": "O9–H25", "length_ang": 1.215, "bond_order": 0.42}]}, "the products' complex"], "barrier_at_25_C_kJ_per_mol": {"ωB97M-V": 164.6, "PBE0-D3(BJ)": 158.9, "r²SCAN-D4": 155.0, "LC-ωPBE-D3(BJ)": 176.3, "ωB97M-V in C-PCM": 176.4}}, "net_reaction": {"about": "That bond's reaction with the neutral reagent, between separate molecules in the continuum with no explicit water, each at 1 mol/L but for water, which is pure. Against eight measured equilibria, ωB97M-V's net reactions are 28 kJ/mol (109%) too favourable for the four in which HF replaces a borate's OH, and 6 (47%) off on average for the rest.", "smiles": "O + [OH][Ge]([OH])([SiH3])[SiH3] >> [OH][Ge]([OH])([OH])[SiH3] + [SiH4]", "free_energy_at_25_C_kJ_per_mol": {"ωB97M-V": -41.9, "PBE0-D3(BJ)": -27.2, "r²SCAN-D4": -40.2, "LC-ωPBE-D3(BJ)": -33.3, "CCSD(T)": -37.3, "ωB97M-V in C-PCM": -43.0}, "energy_without_thermal_terms_by_ωB97M-V_kJ_per_mol": -25.1}, "other_saddles_or_held_points": {"about": "These are the structures' own B3LYP-D4 energies, with no thermal terms, above the reactants' complex. None is on the paths above.", "list": [{"between": ["the reactants' complex", "an adduct"], "is_a_saddle": true, "energy_kJ_per_mol": 31.8, "changing_bonds_ang": ["O–H 1.21", "Ge–O 2.67", "F–H 1.41", "O–H 1.21", "O–H 1.04"]}, {"between": ["an adduct", "a side reaction's product"], "is_a_saddle": true, "energy_kJ_per_mol": 98.3, "changing_bonds_ang": ["O–Ge 2.06", "O–H 1.47", "O–H 1.05", "O–H 1.31", "O–H 1.12"]}, {"between": ["an adduct", "an adduct"], "is_a_saddle": true, "energy_kJ_per_mol": 102.6, "changing_bonds_ang": ["O–H 1.20", "O–H 1.22"]}, {"between": ["the reactants' complex", "an adduct"], "is_a_saddle": true, "energy_kJ_per_mol": 120.0, "changing_bonds_ang": ["Ge–O 2.53", "O–H 1.03", "O–H 1.43", "O–H 1.55", "O–H 1.07"]}, {"between": ["intermediate 1", "a side reaction's product"], "is_a_saddle": true, "energy_kJ_per_mol": 168.9, "changing_bonds_ang": ["O–H 1.57", "Ge–Si 3.53", "O–H 1.02"]}, {"between": ["the products' complex", "an intermediate with the bond broken and a new group on the centre"], "is_a_saddle": true, "energy_kJ_per_mol": 181.3, "changing_bonds_ang": ["O–H 1.03", "Si–H 1.97", "O–H 1.55", "O–H 1.14"]}, {"between": ["the reactants' complex", "an intermediate with the bond broken and a new group on the centre"], "is_a_saddle": true, "energy_kJ_per_mol": 183.9, "changing_bonds_ang": ["Ge–Si 3.49", "F–H 1.27", "O–H 1.10"]}]}, "starts_in_the_search": 8713, "series": ["Ge–SiH₃, with OH or SiH₃ on the centre, in which what changes is the number of SiH₃ groups on the centre", "Ge(SiH₃)–SiH₃, with H or OH on the centre, in which what changes is the number of OH groups on the centre", "Ge(SiH₃)–SiH₃, with OH or F on the centre, in which what changes is the number of F groups on the centre", "M(OH)₂ with two M′H₃ groups, one of which leaves, in which what changes is the elements M and M′", "Ge(SiH₃)(OH)₂–SiH₃ with each etchant"], "structures_ang": {"the separate cluster": ["O -0.869 -1.745 0.795", "Ge -0.064 -0.153 0.389", "O 0.074 0.758 1.970", "Si 2.197 -0.765 -0.128", "Si -1.464 1.079 -1.136", "H -1.830 -1.659 0.901", "H -0.764 1.171 2.234", "H 2.761 -1.532 1.010", "H 2.994 0.466 -0.354", "H 2.204 -1.599 -1.355", "H -0.835 2.392 -1.423", "H -1.609 0.303 -2.392", "H -2.795 1.282 -0.510"], "the reactants' complex": ["O 0.636 0.198 1.605", "Ge 0.850 1.290 0.148", "O -0.338 0.673 -1.102", "Si 3.100 0.847 -0.574", "Si 0.026 3.488 0.661", "O -2.634 -2.453 -0.759", "F -2.025 0.213 2.346", "O -0.006 -2.034 -1.479", "O -2.702 0.123 0.066", "O 1.150 -2.393 0.939", "H -0.278 0.237 1.965", "H -0.145 -0.263 -1.358", "H 3.393 1.688 -1.760", "H 3.220 -0.588 -0.928", "H 4.039 1.181 0.524", "H 0.840 4.067 1.758", "H -1.391 3.375 1.085", "H 0.128 4.343 -0.547", "H -1.713 -2.404 -1.113", "H -3.193 -2.652 -1.526", "H -1.881 0.422 -0.416", "H 0.464 -2.466 -2.208", "H 0.500 -2.253 -0.651", "H -2.794 -0.830 -0.210", "H 2.112 -2.505 0.942", "H -2.357 0.161 1.340", "H 0.998 -1.464 1.251"], "saddle 1": ["O 0.875 -0.231 1.169", "Ge 0.997 0.109 -0.610", "O 0.679 -1.525 -1.315", "Si 2.996 1.203 -1.337", "Si 0.716 3.425 0.595", "O -1.190 -3.378 -0.714", "F -2.816 0.162 -0.962", "O -0.558 0.916 -1.139", "O -2.794 -1.924 0.587", "O -1.306 -1.152 2.475", "H 1.145 0.545 1.690", "H 1.498 -2.005 -1.521", "H 2.611 2.127 -2.424", "H 3.941 0.170 -1.832", "H 3.563 1.912 -0.171", "H 1.369 2.961 1.895", "H -0.334 4.339 1.212", "H 1.737 4.486 0.215", "H -1.552 -3.715 -1.549", "H -0.498 -2.712 -0.969", "H -2.898 -1.114 0.011", "H -0.444 1.845 -0.771", "H -1.823 0.475 -1.025", "H -2.189 -2.571 0.039", "H -2.214 -1.624 1.401", "H -1.022 -1.886 3.043", "H -0.486 -0.839 2.008"], "the products' complex": ["O 0.823 -0.246 0.574", "Ge 0.696 0.140 -1.188", "O 0.434 -1.522 -1.869", "Si 2.548 1.339 -2.129", "Si 1.015 2.806 1.968", "O -0.959 -3.477 -0.576", "F -3.139 -0.266 -1.004", "O -0.821 1.064 -1.331", "O -2.722 -1.892 0.658", "O -1.162 -0.581 2.391", "H 1.715 -0.502 0.857", "H 0.381 -1.538 -2.839", "H 2.788 0.793 -3.484", "H 3.718 1.117 -1.250", "H 2.183 2.772 -2.187", "H 1.742 1.823 2.806", "H 1.154 4.156 2.573", "H 1.595 2.835 0.604", "H -0.346 -3.923 0.028", "H -0.413 -2.800 -1.047", "H -2.964 -1.019 -0.240", "H -0.422 2.453 1.898", "H -1.645 0.534 -1.202", "H -2.080 -2.539 0.245", "H -2.195 -1.418 1.363", "H -0.419 -0.406 1.761", "H -1.507 0.296 2.619"], "saddle 2": ["O 0.952 -0.373 1.096", "Ge 1.159 0.046 -0.669", "O 1.076 -1.594 -1.423", "Si 3.078 1.375 -1.183", "Si 0.383 3.347 0.484", "O -0.690 -3.403 -0.436", "F -2.607 -0.400 -1.188", "O -0.439 0.668 -1.279", "O -3.105 -0.719 1.469", "O -0.923 -2.041 1.706", "H 0.990 0.412 1.668", "H 1.949 -2.010 -1.516", "H 4.174 0.466 -1.603", "H 3.448 2.112 0.043", "H 2.690 2.279 -2.288", "H 0.967 3.073 1.866", "H -0.802 4.193 0.930", "H 1.318 4.478 0.082", "H -0.069 -2.779 -0.893", "H -1.498 -3.408 -0.973", "H -0.189 -1.354 1.531", "H -0.463 1.598 -0.896", "H -1.685 0.029 -1.215", "H -3.908 -1.234 1.644", "H -3.089 -0.571 0.498", "H -1.817 -1.535 1.670", "H -0.898 -2.653 0.873"], "intermediate 1": ["O 0.905 -1.099 1.299", "Ge 1.152 -0.136 -0.221", "O 0.972 -1.517 -1.369", "Si 3.184 1.126 -0.346", "Si 0.413 3.975 -0.558", "O -1.083 -3.262 -1.048", "F -2.641 0.283 -0.555", "O -0.325 0.876 -0.424", "O -3.253 -1.193 1.616", "O -1.168 -2.657 1.421", "H 1.071 -0.585 2.107", "H 1.157 -1.265 -2.288", "H 4.304 0.170 -0.183", "H 3.157 2.119 0.749", "H 3.214 1.769 -1.677", "H 1.391 4.472 -1.613", "H 1.049 4.638 0.655", "H -0.697 4.989 -0.801", "H -0.779 -4.163 -1.240", "H -0.322 -2.667 -1.270", "H -2.008 -2.073 1.554", "H -0.115 1.913 -0.472", "H -1.638 0.523 -0.502", "H -3.269 -0.636 2.410", "H -3.119 -0.575 0.861", "H -1.188 -2.989 0.442", "H -0.364 -2.036 1.454"], "saddle 3": ["O -1.264 0.360 -0.871", "Ge -1.327 0.106 0.940", "O 0.131 0.929 1.607", "Si -1.620 -2.176 1.633", "Si 0.664 -2.590 -1.452", "O 0.315 3.477 0.668", "F 2.616 1.209 -1.435", "O 0.326 2.272 -1.573", "O 2.200 -0.406 0.222", "O -2.540 1.310 1.481", "H -1.035 -0.463 -1.349", "H 0.948 0.495 1.276", "H -2.670 -2.169 2.679", "H -2.044 -2.969 0.460", "H -0.327 -2.638 2.180", "H 1.388 -2.912 -2.745", "H 0.222 -3.983 -1.056", "H -0.651 -2.106 -2.061", "H -0.495 3.975 0.860", "H 0.298 2.864 -0.724", "H 3.015 -0.784 0.595", "H -0.316 1.502 -1.365", "H 1.257 1.866 -1.587", "H 1.670 -1.216 -0.269", "H 2.460 0.421 -0.629", "H 0.229 2.622 1.164", "H -3.452 1.005 1.350"]}, "run_times": ["search by a learned potential (OrbMol-v2) plus a model of solvation (27 atoms): 740 s on 32 vCPUs (AMD EPYC).", "convergence of saddles, with the descents to their ends, by B3LYP-D4 in C-PCM water, in PySCF, 16 runs (27 atoms): 79 to 2,336 s each on 8 vCPUs (AMD EPYC, Intel Xeon).", "relaxation of the lowest candidates by B3LYP-D4 in C-PCM water, in PySCF, 3 runs (27 atoms): 465 to 535 s each on 8 vCPUs (AMD EPYC, Intel Xeon).", "vibrations by B3LYP-D4 in C-PCM water, in PySCF, 7 runs (13 to 27 atoms): 110 to 1,174 s each on 16 vCPUs (AMD EPYC, Intel Xeon).", "def2-TZVPD single points in PySCF, in four functionals in SMD water, and in ωB97M-V also in C-PCM and a vacuum, 14 runs (3 to 27 atoms): 18 to 1,342 s each on 4 vCPUs (AMD EPYC, Intel Xeon).", "search by a learned potential (OrbMol-v2) plus a model of solvation, 3 runs (11 to 14 atoms): 35 to 386 s each on 16 vCPUs (AMD EPYC).", "relaxation of the lowest candidates by B3LYP-D4 in C-PCM water, in PySCF, 5 runs (3 to 14 atoms): 15 to 144 s each on 4 vCPUs (AMD EPYC).", "vibrations by B3LYP-D4 in C-PCM water, in PySCF, 4 runs (3 to 14 atoms): 7 to 236 s each on 4 vCPUs (AMD EPYC).", "search by a learned potential (OrbMol-v2) plus a model of solvation, 2 runs (3 to 5 atoms): 10 to 16 s each on 4 vCPUs (AMD EPYC)."]}